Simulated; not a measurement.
{"formula": "YFeCo2", "space_group": "R-3m", "property": "Bader charges", "method": {"name": "r²SCAN, with Bader's analysis of the density", "program": "our DFT code", "known_error": "In our tests on over 100 crystals, our DFT code's and VASP's mean charges of an element differed by 0.01 e in the median, and by about 0.3 e at most, in perchlorates, where our DFT code's match a calculation with all the electrons."}, "notes": ["Sites are numbered by element in the order of the structure's list, and are given only where an element's atoms differ by 0.05 e or more.", "A Bader charge is not an oxidation state: in a salt it's usually smaller, and in an alloy it also counts how the atoms share the space.", "Our own script averages the atoms' charges, and gives any maximum of the density on a bond between two like atoms of a non-metal or metalloid to those atoms.", "Electrons between the atoms, as in an electride, count as an atom's unless the density has a maximum there.", "The remaining notes are on the crystal's structure and ground state.", "r²SCAN puts the magnetic metals Cr, Fe and Co too low in energy beside many of their compounds, so one that has been made can seem unstable, most of all where that element is among its competing phases.", "r²SCAN can give a metal moments that are too large, or that the real one lacks, and can choose the wrong order."], "structure": {"cell": {"a": 5.132, "c": 23.545}, "sites": [["Y", "3a", 0, 0, 0], ["Y", "6c", 0, 0, 0.142], ["Fe", "3b", 0, 0, 0.5], ["Fe", "6c", 0, 0, 0.3331], ["Co", "18h", 0.167, 0.833, 0.2519]], "relaxed_in": "r²SCAN", "starting_structure": "a calculated one from the Open Quantum Materials Database"}, "values": {"mean_charges_e": {"Y": 1.53, "Fe": -0.21, "Co": -0.66}, "charges_of_unlike_sites_e": {"Y1": 1.64, "Y2": 1.48, "Fe1": -0.44, "Fe2": -0.09}, "mean_basin_volumes_Å3": {"Y": 14.6, "Fe": 14.1, "Co": 15.5}}, "ground_state": {"method": "r²SCAN", "program": "our DFT code", "energy_above_hull_meV_per_atom": 49, "magnetic_order": "ferromagnetic"}, "run_times": {"this_property": ["Our DFT code, r²SCAN single point with Bader charges (12 atoms, 500 k-points, spin-polarised): 31 s on 16 vCPUs (Intel Xeon)."]}}